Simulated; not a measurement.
{"formula": "Cs2KPb2Cl7", "space_group": "I4/mmm", "property": "orbital make-up of the electronic states", "method": {"name": "r²SCAN+rVV10, with Löwdin's projections of the states", "program": "our DFT code", "known_error": "In our tests on 61 crystals, our DFT code and VASP agreed within 0.05 eV on a centre and 1 point on a share nine times in ten, but another choice of orbitals often changes a share by 10 to 60% of itself, and typically moves a centre by 0.1 eV, or by 0.3 for an early metal's d and 0.7 for a metal's p."}, "notes": ["Our DFT code projects the states on free atoms' orbitals, made orthogonal by Löwdin's method, and our own script averages over energy, so counts and shares are approximate.", "A shell's centre is the mean energy of the middle 80% of its filled states, over all its element's atoms, and its marks are the means around their 10% and 90% points. Its count includes its share of the bonds, so a formally empty shell has one too.", "Energies are from the valence-band top, and states are counted down to −17 eV. A shell may have gaps between its marks, so its centre is a mean and needn't be a level. Weight in a distant band can pull a mark far out, and the centre too.", "The shares of the highest filled and the lowest empty state are means over any states that are degenerate with them. Those within 0.3 eV can differ, since a flatter band nearby can outweigh that state.", "The rest of the states lies in shells that aren't named, such as most elements' outer s, or in no orbital, as between the atoms. Most metals' empty p shells aren't projected on, so their neighbours' counts and shares take in part of that weight.", "The empty d shell of Cs isn't projected on, so the other atoms' shares take in part of that weight.", "These states are calculated without spin–orbit coupling, which would split Cs 5p and Pb 6p.", "The remaining notes are on the crystal's structure and ground state.", "Without spin–orbit coupling, the gap in r²SCAN+rVV10 of a halide of Tl or Pb is typically about 10% too narrow.", "With spin–orbit coupling a gap in r²SCAN+rVV10 is usually too narrow, so it needn't be nearer the real one than the gap without."], "structure": {"cell": {"a": 5.583, "c": 28.037}, "sites": [["Cs", "4e", 0, 0, 0.1787], ["K", "2a", 0, 0, 0], ["Pb", "4e", 0, 0, 0.3997], ["Cl", "2b", 0, 0, 0.5], ["Cl", "4e", 0, 0, 0.2985], ["Cl", "8g", 0, 0.5, 0.091]], "relaxed_in": "r²SCAN+rVV10", "starting_structure": "a calculated one from the Alexandria database"}, "values": {"filled_shells": {"Cs 5p": {"electrons_per_atom": 6.0, "centre_eV": -7.88, "lower_mark_eV": -7.9, "upper_mark_eV": -7.8}, "K 3p": {"electrons_per_atom": 6.0, "centre_eV": -13.83, "lower_mark_eV": -13.9, "upper_mark_eV": -13.8}, "Pb 6s": {"electrons_per_atom": 1.9, "centre_eV": -6.5, "lower_mark_eV": -9.4, "upper_mark_eV": -0.9}, "Pb 6p": {"electrons_per_atom": 1.3, "centre_eV": null, "lower_mark_eV": null, "upper_mark_eV": -2.4}, "Cl 3p": {"electrons_per_atom": 5.6, "centre_eV": -2.58, "lower_mark_eV": -4.0, "upper_mark_eV": -1.7}}, "shares_within_0.3_eV_of_the_valence_band_top_percent": {"Cl 3p": 64, "Pb 6s": 30, "Pb 6p": 4, "the rest": 2}, "shares_within_0.3_eV_of_the_conduction_band_bottom_percent": {"Pb 6p": 81, "Cl 3p": 4, "the rest": 15}, "shares_of_the_highest_filled_state_percent": {"Cl 3p": 65, "Pb 6s": 32, "Pb 6p": 2, "the rest": 1}, "shares_of_the_lowest_empty_state_percent": {"Pb 6p": 82, "Cl 3p": 2, "the rest": 17}}, "ground_state": {"method": "r²SCAN+rVV10", "program": "our DFT code", "energy_above_hull_meV_per_atom": 73, "magnetic_order": "none"}, "notes_on_the_results": {"notes": ["Part of Pb 6p lies far down, among the s bands, which pull its lower mark down to −15.1 eV, and can pull its centre too, which comes out at −5.75 eV, so neither is given as a value.", "The highest energy at which Cs 5p holds most of the states is −7.76 eV, with no empty range between that and the next filled states. The highest energy at which K 3p holds most of the states is −13.81 eV, and the next band begins 5.15 eV above that."]}, "run_times": {"this_property": ["Our DFT code, r²SCAN+rVV10 single point with density of states (12 atoms, 5×5×5 k-mesh, 10×10×10 k-mesh for the density of states): 37 s on 16 vCPUs (Intel Xeon)."]}}